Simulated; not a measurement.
{"series": "A free film of monoclinic (P2₁/c) ZrO2 with (-101) faces, 8 layers of cations thick, at its crystal's own lattice, with n × (NH3 taken up) on each face of the cell", "what_changes": "the number n", "about": "These values are gathered from the members' own records, and the series may have further members that aren't given here. A pair of members is compared in the methods that have both. The methods disagree on it if two put it in opposite orders, each by more than any stated margin, and it's otherwise too close to tell if one is within that margin. Signs are counted likewise. A percentage is null where the mean size is within the margin. Agreement between methods doesn't show that they're right.", "quantities": [{"quantity": "the mean surface energy of its two faces, against free NH3 at 0 K, in J/m²", "methods_and_checks": ["Single points, in VASP unless another code is named, on r²SCAN+rVV10 structures that the learned potential PET-MAD searched, at 0 K with static nuclei. One-shot HSE06 is HSE06's energy and levels on r²SCAN+rVV10's orbitals, without self-consistency. r²SCAN+rVV10's adsorption energies of water, with no vibrations, against 10 heats measured on oxides' powders: 39% off on average (our mark is 25%), and 10 are too large in size; the changes between them are 59% off (mark 50%), and 26 of 33 go the right way. This missed our marks. r²SCAN+rVV10's adsorption energies of water and ammonia, with no vibrations, against 6 from thermal desorption off single faces of TiO2 and MgO: 24% off on average (our mark is 25%), and 5 are too large in size; the changes between them are 40% off (mark 50%), and 6 of 6 go the right way. This met our marks. r²SCAN+rVV10's surface energies with water, against 7 measured on powders: 62% off on average (our mark is 25%), and 0 are too large in size; the changes between them are 92% off (mark 50%), and 13 of 17 go the right way. This missed our marks. A search with twice the effort, from another seed, found a lower form, by over 0.02 J/m², in 3 of 34 films with an ending or moved ions that keep their phase. The largest gain was 0.09 J/m², or 8% of their mean surface energy. The records give the forms so found, but a film with no such start may have missed as much."], "members": [{"member": "n = 1", "r²SCAN+rVV10": 1.067, "r²SCAN": 0.932, "PBEsol": 0.834, "LDA": 0.869, "one-shot HSE06": 0.907}, {"member": "n = 3", "note": "The first empty level of the film lies so near the vacuum's that it may be a state of the vacuum.", "r²SCAN+rVV10": 0.308, "r²SCAN": 0.312, "PBEsol": 0.236, "LDA": -0.03, "one-shot HSE06": 0.414}], "agreement": {"margin": 0.02, "all methods": {"on_each_member's_sign": {"agree": 1, "disagree": 1}, "on_each_pair's_order": {"agree": 1, "disagree": 0}}, "r²SCAN against r²SCAN+rVV10": {"on_each_member's_sign": {"agree": 2, "disagree": 0}, "on_each_pair's_order": {"agree": 1, "disagree": 0}, "mean_difference": -0.0655, "mean_absolute_difference_as_percent_of_the_mean_size": 10.1, "mean_absolute_difference_in_changes_between_members_as_percent_of_their_mean_size": 18.3}, "PBEsol against r²SCAN+rVV10": {"on_each_member's_sign": {"agree": 2, "disagree": 0}, "on_each_pair's_order": {"agree": 1, "disagree": 0}, "mean_difference": -0.152, "mean_absolute_difference_as_percent_of_the_mean_size": 22.2, "mean_absolute_difference_in_changes_between_members_as_percent_of_their_mean_size": 21.2}, "LDA against r²SCAN+rVV10": {"on_each_member's_sign": {"agree": 1, "disagree": 1}, "on_each_pair's_order": {"agree": 1, "disagree": 0}, "mean_difference": -0.268, "mean_absolute_difference_as_percent_of_the_mean_size": 39.0, "mean_absolute_difference_in_changes_between_members_as_percent_of_their_mean_size": 18.4}, "one-shot HSE06 against r²SCAN+rVV10": {"on_each_member's_sign": {"agree": 2, "disagree": 0}, "on_each_pair's_order": {"agree": 1, "disagree": 0}, "mean_difference": -0.027, "mean_absolute_difference_as_percent_of_the_mean_size": 19.3, "mean_absolute_difference_in_changes_between_members_as_percent_of_their_mean_size": 35.0}}}, {"quantity": "the film's energy over the compound's usual crystal, against free NH3 at 0 K, in meV per cation", "methods_and_checks": ["Single points, in VASP unless another code is named, on r²SCAN+rVV10 structures that the learned potential PET-MAD searched, at 0 K with static nuclei. One-shot HSE06 is HSE06's energy and levels on r²SCAN+rVV10's orbitals, without self-consistency. r²SCAN+rVV10's adsorption energies of water, with no vibrations, against 10 heats measured on oxides' powders: 39% off on average (our mark is 25%), and 10 are too large in size; the changes between them are 59% off (mark 50%), and 26 of 33 go the right way. This missed our marks. r²SCAN+rVV10's adsorption energies of water and ammonia, with no vibrations, against 6 from thermal desorption off single faces of TiO2 and MgO: 24% off on average (our mark is 25%), and 5 are too large in size; the changes between them are 40% off (mark 50%), and 6 of 6 go the right way. This met our marks. r²SCAN+rVV10's surface energies with water, against 7 measured on powders: 62% off on average (our mark is 25%), and 0 are too large in size; the changes between them are 92% off (mark 50%), and 13 of 17 go the right way. This missed our marks. A search with twice the effort, from another seed, found a lower form, by over 0.02 J/m², in 3 of 34 films with an ending or moved ions that keep their phase. The largest gain was 0.09 J/m², or 8% of their mean surface energy. The records give the forms so found, but a film with no such start may have missed as much."], "members": [{"member": "n = 1", "r²SCAN+rVV10": 294.4, "r²SCAN": 257.1, "PBEsol": 230.1, "LDA": 239.9, "one-shot HSE06": 250.2}, {"member": "n = 3", "note": "The first empty level of the film lies so near the vacuum's that it may be a state of the vacuum.", "r²SCAN+rVV10": 85.1, "r²SCAN": 86.0, "PBEsol": 65.1, "LDA": -8.2, "one-shot HSE06": 114.3}], "agreement": {"margin": 3.0, "all methods": {"on_each_member's_sign": {"agree": 1, "disagree": 1}, "on_each_pair's_order": {"agree": 1, "disagree": 0}}, "r²SCAN against r²SCAN+rVV10": {"on_each_member's_sign": {"agree": 2, "disagree": 0}, "on_each_pair's_order": {"agree": 1, "disagree": 0}, "mean_difference": -18.2, "mean_absolute_difference_as_percent_of_the_mean_size": 10.1, "mean_absolute_difference_in_changes_between_members_as_percent_of_their_mean_size": 18.3}, "PBEsol against r²SCAN+rVV10": {"on_each_member's_sign": {"agree": 2, "disagree": 0}, "on_each_pair's_order": {"agree": 1, "disagree": 0}, "mean_difference": -42.1, "mean_absolute_difference_as_percent_of_the_mean_size": 22.2, "mean_absolute_difference_in_changes_between_members_as_percent_of_their_mean_size": 21.2}, "LDA against r²SCAN+rVV10": {"on_each_member's_sign": {"agree": 1, "disagree": 1}, "on_each_pair's_order": {"agree": 1, "disagree": 0}, "mean_difference": -73.9, "mean_absolute_difference_as_percent_of_the_mean_size": 38.9, "mean_absolute_difference_in_changes_between_members_as_percent_of_their_mean_size": 18.5}, "one-shot HSE06 against r²SCAN+rVV10": {"on_each_member's_sign": {"agree": 2, "disagree": 0}, "on_each_pair's_order": {"agree": 1, "disagree": 0}, "mean_difference": -7.5, "mean_absolute_difference_as_percent_of_the_mean_size": 19.3, "mean_absolute_difference_in_changes_between_members_as_percent_of_their_mean_size": 35.1}}}, {"quantity": "the film's gap, in eV", "methods_and_checks": ["Single points, in VASP unless another code is named, on r²SCAN+rVV10 structures that the learned potential PET-MAD searched, at 0 K with static nuclei. One-shot HSE06 is HSE06's energy and levels on r²SCAN+rVV10's orbitals, without self-consistency. The crystals' ionisation energies in HSE06, one-shot or self-consistent, against 9 from photoemission on oxides and GaN: 7% off on average (our mark is 10%), and 3 are too large in size; the changes between them are 71% off (mark 50%), and 24 of 27 go the right way. This missed our marks. A search with twice the effort, from another seed, found a lower form, by over 0.02 J/m², in 3 of 34 films with an ending or moved ions that keep their phase. The largest gain was 0.09 J/m², or 8% of their mean surface energy. The records give the forms so found, but a film with no such start may have missed as much. With hydrogen on the faces, the levels depend on which of several nearly tied arrangements is lowest. In 33 of our first 94 watered films with several forms, those within 0.1 eV of each other differed by over 0.5 eV in the vacuum's step, and by up to 1.9 eV, or 30% of an ionisation energy. One-shot gaps are wider than self-consistent ones by 10% in TiO2, 32% in CeO2, and within 5% of them in our other compounds that had both."], "members": [{"member": "n = 1", "r²SCAN+rVV10": 4.08, "one-shot HSE06": 5.24}, {"member": "n = 3", "note": "The first empty level of the film lies so near the vacuum's that it may be a state of the vacuum.", "r²SCAN+rVV10": 3.77, "one-shot HSE06": 4.43}], "agreement": {"margin": 0.05, "one-shot HSE06 against r²SCAN+rVV10": {"on_each_member's_sign": {"agree": 2, "disagree": 0}, "on_each_pair's_order": {"agree": 1, "disagree": 0}, "mean_difference": 0.91, "mean_absolute_difference_as_percent_of_the_mean_size": 23.2, "mean_absolute_difference_in_changes_between_members_as_percent_of_their_mean_size": 161.3}}}, {"quantity": "the crystal's ionisation energy through the film's faces, as their mean, in eV", "methods_and_checks": ["Single points, in VASP unless another code is named, on r²SCAN+rVV10 structures that the learned potential PET-MAD searched, at 0 K with static nuclei. One-shot HSE06 is HSE06's energy and levels on r²SCAN+rVV10's orbitals, without self-consistency. The crystals' ionisation energies in HSE06, one-shot or self-consistent, against 9 from photoemission on oxides and GaN: 7% off on average (our mark is 10%), and 3 are too large in size; the changes between them are 71% off (mark 50%), and 24 of 27 go the right way. This missed our marks. A search with twice the effort, from another seed, found a lower form, by over 0.02 J/m², in 3 of 34 films with an ending or moved ions that keep their phase. The largest gain was 0.09 J/m², or 8% of their mean surface energy. The records give the forms so found, but a film with no such start may have missed as much. With hydrogen on the faces, the levels depend on which of several nearly tied arrangements is lowest. In 33 of our first 94 watered films with several forms, those within 0.1 eV of each other differed by over 0.5 eV in the vacuum's step, and by up to 1.9 eV, or 30% of an ionisation energy. One-shot gaps are wider than self-consistent ones by 10% in TiO2, 32% in CeO2, and within 5% of them in our other compounds that had both."], "members": [{"member": "n = 1", "r²SCAN+rVV10": 5.62, "one-shot HSE06": 6.35}, {"member": "n = 3", "note": "The first empty level of the film lies so near the vacuum's that it may be a state of the vacuum.", "r²SCAN+rVV10": 4.35, "one-shot HSE06": 5.08}], "agreement": {"margin": 0.05, "one-shot HSE06 against r²SCAN+rVV10": {"on_each_member's_sign": {"agree": 2, "disagree": 0}, "on_each_pair's_order": {"agree": 1, "disagree": 0}, "mean_difference": 0.73, "mean_absolute_difference_as_percent_of_the_mean_size": 14.6, "mean_absolute_difference_in_changes_between_members_as_percent_of_their_mean_size": 0.0}}}, {"quantity": "the energy of the change from the bare film, against free NH3 at 0 K, in eV for each (NH3 taken up)", "methods_and_checks": ["Single points, in VASP unless another code is named, on r²SCAN+rVV10 structures that the learned potential PET-MAD searched, at 0 K with static nuclei. One-shot HSE06 is HSE06's energy and levels on r²SCAN+rVV10's orbitals, without self-consistency. r²SCAN+rVV10's adsorption energies of water, with no vibrations, against 10 heats measured on oxides' powders: 39% off on average (our mark is 25%), and 10 are too large in size; the changes between them are 59% off (mark 50%), and 26 of 33 go the right way. This missed our marks. r²SCAN+rVV10's adsorption energies of water and ammonia, with no vibrations, against 6 from thermal desorption off single faces of TiO2 and MgO: 24% off on average (our mark is 25%), and 5 are too large in size; the changes between them are 40% off (mark 50%), and 6 of 6 go the right way. This met our marks. r²SCAN+rVV10's surface energies with water, against 7 measured on powders: 62% off on average (our mark is 25%), and 0 are too large in size; the changes between them are 92% off (mark 50%), and 13 of 17 go the right way. This missed our marks. A search with twice the effort, from another seed, found a lower form, by over 0.02 J/m², in 3 of 34 films with an ending or moved ions that keep their phase. The largest gain was 0.09 J/m², or 8% of their mean surface energy. The records give the forms so found, but a film with no such start may have missed as much."], "members": [{"member": "n = 1", "r²SCAN+rVV10": -1.297, "r²SCAN": -1.179, "PBEsol": -1.121, "LDA": -1.431, "one-shot HSE06": -1.018}, {"member": "n = 3", "note": "The first empty level of the film lies so near the vacuum's that it may be a state of the vacuum.", "r²SCAN+rVV10": -0.991, "r²SCAN": -0.849, "PBEsol": -0.814, "LDA": -1.138, "one-shot HSE06": -0.702}], "agreement": {"margin": 0.03, "all methods": {"on_each_member's_sign": {"agree": 2, "disagree": 0}, "on_each_pair's_order": {"agree": 1, "disagree": 0}}, "r²SCAN against r²SCAN+rVV10": {"on_each_member's_sign": {"agree": 2, "disagree": 0}, "on_each_pair's_order": {"agree": 1, "disagree": 0}, "mean_difference": 0.13, "mean_absolute_difference_as_percent_of_the_mean_size": 11.4, "mean_absolute_difference_in_changes_between_members_as_percent_of_their_mean_size": 7.8}, "PBEsol against r²SCAN+rVV10": {"on_each_member's_sign": {"agree": 2, "disagree": 0}, "on_each_pair's_order": {"agree": 1, "disagree": 0}, "mean_difference": 0.176, "mean_absolute_difference_as_percent_of_the_mean_size": 15.4, "mean_absolute_difference_in_changes_between_members_as_percent_of_their_mean_size": 0.3}, "LDA against r²SCAN+rVV10": {"on_each_member's_sign": {"agree": 2, "disagree": 0}, "on_each_pair's_order": {"agree": 1, "disagree": 0}, "mean_difference": -0.141, "mean_absolute_difference_as_percent_of_the_mean_size": 12.3, "mean_absolute_difference_in_changes_between_members_as_percent_of_their_mean_size": 4.2}, "one-shot HSE06 against r²SCAN+rVV10": {"on_each_member's_sign": {"agree": 2, "disagree": 0}, "on_each_pair's_order": {"agree": 1, "disagree": 0}, "mean_difference": 0.284, "mean_absolute_difference_as_percent_of_the_mean_size": 24.8, "mean_absolute_difference_in_changes_between_members_as_percent_of_their_mean_size": 3.3}}}, {"quantity": "the mean surface stress, in N/m", "methods_and_checks": ["Single points, in VASP unless another code is named, on r²SCAN+rVV10 structures that the learned potential PET-MAD searched, at 0 K with static nuclei. One-shot HSE06 is HSE06's energy and levels on r²SCAN+rVV10's orbitals, without self-consistency. It hasn't been checked against measurements. A search with twice the effort, from another seed, found a lower form, by over 0.02 J/m², in 3 of 34 films with an ending or moved ions that keep their phase. The largest gain was 0.09 J/m², or 8% of their mean surface energy. The records give the forms so found, but a film with no such start may have missed as much."], "members": [{"member": "n = 1", "r²SCAN+rVV10": 1.25}, {"member": "n = 3", "note": "The first empty level of the film lies so near the vacuum's that it may be a state of the vacuum.", "r²SCAN+rVV10": 0.38}]}]}